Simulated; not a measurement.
{"material": "amorphous Y₀.₈Ga₀.₂O₀.₉₁N₀.₃₉ on 4H-SiC", "family": "amorphous insulators on GaN and silicon carbide", "design": {"channel": "4H-SiC", "host": "Y", "guest": "Ga", "share": 0.2, "nitrogen": 0.3}, "what": "band alignment of amorphous Y₀.₈Ga₀.₂O₀.₉₁N₀.₃₉ on 4H-SiC(0001)", "method": "The line-up is the mean of 10 stacks in r²SCAN, and the insulator's edges are the median of 6 vibrating cells in dielectric-dependent PBE0. All were quenched with the learned potential PET-MAD. The channel's edges are HSE06's, with spin–orbit coupling. The code is our DFT code, but for the channel's lattice and spin–orbit shift and the permittivity, which are VASP's. The interfaces are abrupt, with no interlayer. A stack has a gap if r²SCAN gives it over 0.3 eV at its one k-point. The others are averaged in, and the barriers are unsound if they are the majority. The optical permittivity is from r²SCAN in VASP.", "check_against_measurements": {"summary": "Barriers for holes were compared with 18 photoemission values from three groups, mostly of simple oxides on GaN. A change of insulator within one group's values was 0.63 eV off, against 1.03 eV for predicting no change, but among the metal oxides alone it was hardly better than predicting no change. Barriers for electrons failed the same check (1.6 eV off, no better than no change), and oxynitrides, the interface's own dipole and the other properties are unchecked.", "properties": {"barrier for holes": {"bar": "missed, with an error in a change of 0.63 eV, where 0.5 was allowed and predicting no change gives 1.03", "least_change_taken_as_resolved": "0.65 eV"}}, "failed": {"barrier for electrons": "an error in a change of 1.63 eV, against a bar of 0.50 and 1.60 for predicting no change"}}, "known_limit": "Against 12 measured cases on GaN and SiC, ten of this method's conduction edges were within about 0.8 eV, as often high as low. MgO's was about 3 eV too low, and that of an oxide of Al and Ti 1.5 eV too high. So a change in the barrier for electrons between insulators was no better than predicting none.", "caveats": ["By our own rule, a cell is partly crystallised if its cations' strongest Bragg peak is over half a perfect crystal's. Glassy ones have 0.15 to 0.4 of it, and some lie between.", "The hybrid's gaps of these glasses can miss those of real films by about 2 eV either way. Silica's is 9.9 eV against a measured 8.9 (Afanas'ev and Stesmans, 2000), and MgO's barriers on GaN are 2.3 eV for holes and 0.1 for electrons, against a measured 1.2 and 2.8 (Supardan and colleagues, 2019)."], "percent_of_stacks_with_a_gap": 80.0, "channel_gap_ev": 3.137, "values": {"electron_barrier_ev": -0.154, "hole_barrier_ev": 0.821, "insulator_gap_ev": 3.804, "density_g_cm3": 5.003, "optical_permittivity": 4.479}, "standard_errors_of_sampling": {"electron_barrier_ev": 0.128, "hole_barrier_ev": 0.133, "insulator_gap_ev": 0.063, "density_g_cm3": 0.021, "optical_permittivity": 0.015}, "partly_crystallised_but_counted_with_the_rest": {"stacks": "0 of 10", "cells_of_the_glass": "0 of 6"}, "definitions": "The barrier for holes is the channel's valence edge less the insulator's, and that for electrons is the insulator's conduction edge less the channel's. By our own rule, the glass's valence edge passes over one filled level for every 20 anions, which in oxides usually puts it 0.2 to 0.7 eV under the highest, and with nitrogen can put it further. Its conduction edge passes over up to as many empty levels that are spread over fewer than ten atoms.", "run_times": ["r²SCAN and HSE06 on the channel's crystal in our DFT code (8 atoms): 8 s on 16 vCPUs (Intel Xeon).", "melt, quench and vibrations of the glass with PET-MAD, 6 runs (106 atoms): 1,852 to 4,318 s each on 4 vCPUs (AMD EPYC).", "r²SCAN relaxation of the glass in our DFT code, 6 runs (106 atoms): 170 to 486 s each on 16 vCPUs (Intel Xeon).", "levels of the glass in our DFT code, once with HSE06 and twice with dielectric-dependent PBE0, 6 runs (106 atoms): 339 to 698 s each on 16 vCPUs (Intel Xeon).", "melt and quench of the insulator on the channel with PET-MAD, 10 runs (282 atoms): 1,241 to 2,093 s each on 16 vCPUs (AMD EPYC).", "r²SCAN relaxation of the stack in our DFT code, 10 runs (378 atoms): 230 to 674 s each on 16 vCPUs (Intel Xeon)."]}